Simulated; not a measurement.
{"formula": "Y4PdPt2", "space_group": "R-3m", "property": "relaxed structure and formation energy", "method": {"name": "r²SCAN", "program": "dft", "known_error": "On alloys and other crystals with few anions or none in our tests, it missed measured formation enthalpies by 0.05 eV per atom and volumes by 1.5% on average. Its competing phases and elements may have used any of our builds. Put on one zero, their energies agreed within 0.13 meV per atom in nine of ten, but about one magnetic run in fifty ended in another state."}, "notes": ["A learned potential took the relaxation's first steps, and DFT finished it. No distortion of lower symmetry was looked for, except any that an order of spins or orbitals brings, so the crystal may be unstable against one.", "The values with spin–orbit coupling rest on a further run, with no atom moved. All the others leave it out.", "The hull is built from a list of measured and predicted phases of these elements, in the same method. Most of those were relaxed by a learned potential and then loosely by DFT, which in a few left the potential's cell as it was.", "In our tests the cohesive energies of 22 transition metals missed by 0.4 eV per atom on average, and a compound carries its elements' errors in proportion.", "The states at the Fermi level are averaged over about 0.1 eV.", "A label such as Y1 counts that element's sites, in the structure's order.", "The formation energy is relative to hcp Y (ferromagnetic in r²SCAN, unlike the real metal; the moments lower that metal by about 40 meV per Y atom), fcc Pd (ferromagnetic in r²SCAN, unlike the real metal; the moments lower that metal by about 10 meV per Pd atom) and fcc Pt.", "Our list of phases has no other structure of this formula, so none was compared."], "values": {"formation_energy_eV_per_atom": -1.03, "energy_above_hull_meV_per_atom": 53, "cohesive_energy_eV_per_atom": 5.59, "band_gap_eV": 0.0, "states_at_fermi_level_per_eV_per_atom": 0.74, "unenhanced_sommerfeld_coefficient_mJ_per_K2_per_mol_of_atoms": 1.75, "density_g_per_cm3": 8.53, "volume_Å3_per_atom": 23.69, "magnetic_order": "none", "formation_energy_with_spin_orbit_eV_per_atom": -1.022, "band_gap_with_spin_orbit_eV": 0.0, "states_at_fermi_level_with_spin_orbit_per_eV_per_atom": 0.71, "dimensions_of_bonding": 3, "is_polar": false, "nearest_neighbours_Å": {"Y–Pt": 2.95, "Y–Pd": 3.01}, "neighbours": {"Y1": "4 Pt (1 at 2.95 and 3 at 3.00 Å), 1 Pd at 3.01 Å and 6 Y (3 at 3.44 and 3 at 3.46 Å)", "Y2": "4 Pt (3 at 3.00 and 1 at 3.03 Å), 3 Pd at 3.01 Å and 6 Y (3 at 3.46 and 3 at 3.48 Å)", "Pd": "8 Y at 3.01 Å and 6 Pt at 3.47 Å", "Pt": "8 Y (1 at 2.95, 6 at 3.00 and 1 at 3.03 Å) and 3 Pd at 3.47 Å"}, "lowest_mixture_of_other_formulas": [{"formula": "Y2PdPt", "space_group": "Pmc2_1", "share_of_atoms": 0.571, "formation_energy_eV_per_atom": -1.147, "structure_is_by_analogy": true}, {"formula": "Y2Pt", "space_group": "Pnma", "share_of_atoms": 0.429, "formation_energy_eV_per_atom": -0.998, "structure_is_from": "the Materials Project"}], "energy_above_that_mixture_meV_per_atom": 53}, "structure": {"cell": {"a": 4.901, "c": 23.914}, "sites": [["Y", "6c", 0, 0, 0.1258], ["Y", "6c", 0, 0, 0.3758], ["Pd", "3a", 0, 0, 0], ["Pt", "6c", 0, 0, 0.2491]], "relaxed_in": "r²SCAN", "before_relaxation": {"source": "a calculated one from the Alexandria database", "space_group": "R-3m", "cell": {"a": 4.922, "c": 24.076}, "sites": [["Y", "6c", 0, 0, 0.126], ["Y", "6c", 0, 0, 0.3759], ["Pd", "3a", 0, 0, 0], ["Pt", "6c", 0, 0, 0.249]]}}, "notes_on_the_results": {"notes": ["No lower state came from starting with parallel or opposed spins."]}, "run_times": {"relaxation_and_ground_state": ["The learned potential PET-MAD, first guess at the structure, which DFT may not use (7 atoms): 12 s on 4 vCPUs (AMD EPYC).", "r²SCAN single point, 13 runs (7 atoms): from 6 s (196 k-points, light settings) to 28 s (196 k-points, spin-polarised, light settings) on 4 vCPUs (Intel Xeon), summing to 3.1 min.", "r²SCAN relaxation (7 atoms, 256 k-points, 5 steps): 25 s on 4 vCPUs (Intel Xeon).", "r²SCAN single point with band energies (7 atoms, 256 k-points, bands at 150 k-points): 15 s on 4 vCPUs (Intel Xeon).", "r²SCAN single point with density of states (7 atoms, 108 k-points, 864-point k-mesh for the density of states): 10 s on 4 vCPUs (Intel Xeon).", "r²SCAN+SOC single point with density of states (7 atoms, 108 k-points, 864-point k-mesh for the density of states): 8 s on 16 vCPUs (AMD EPYC).", "Together these used 19 vCPU-minutes."]}}